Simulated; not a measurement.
{"formula": "BaP3", "space_group": "C2/m", "property": "band gap", "method": {"name": "HSE06, without phonons or spin–orbit coupling, but for the values that name the coupling", "program": "dft", "known_error": "In our tests on 27 semiconductors to which it gave under 1 eV, HSE06 missed the measured gap by 0.2 eV on average."}, "notes": ["The change that spin–orbit coupling makes to the gap is from HSE06 made self-consistent with it.", "Coordinates of k are in the reciprocal axes of the conventional cell.", "The remaining notes are on the crystal's structure and ground state.", "A crystal with this formula and space group has been made, but this one began from another, predicted structure, and needn't have the same arrangement of atoms."], "caution": "The crystal's structure or ground state is in some doubt; see the notes after the results.", "structure": {"cell": {"a": 9.752, "b": 7.433, "c": 5.946, "beta": 113.72}, "sites": [["Ba", "4i", 0.1615, 0, 0.3522], ["P", "4i", 0.4787, 0, 0.1759], ["P", "8j", 0.1412, 0.2482, 0.8345]], "relaxed_in": "r²SCAN", "starting_structure": "a calculated one from the Alexandria database"}, "values": {"band_gap_eV": 0.49, "gap_type": "indirect", "valence_top_at": "Γ", "conduction_bottom_at": "zone-boundary point k = (0, 0, 0.5)", "least_direct_gap_eV": 0.61, "least_direct_gap_at": "zone-boundary point k = (0, 0, 0.5)", "band_gap_with_spin_orbit_eV": 0.49, "least_direct_gap_with_spin_orbit_eV": 0.61}, "ground_state": {"method": "r²SCAN", "program": "dft", "energy_above_hull_meV_per_atom": 34, "band_gap_eV": 0.14, "magnetic_order": "none"}, "notes_on_the_results": {"notes": ["The remaining notes are on the crystal's structure and ground state.", "The crystal lies 34 meV per atom above another structure of this formula, one from the Materials Project in space group C2/m too but with its atoms arranged differently."]}, "run_times": {"this_property": ["HSE06 single point with band energies, 4 runs (8 atoms): from 11 s (48 k-points, bands at 4 k-points) to 17 s (80 k-points, bands at 5 k-points) on 16 vCPUs (AMD EPYC), summing to 55 s.", "r²SCAN+SOC single point with band energies (8 atoms, 75 k-points, with a search for the band edges over many further k-points): 11 s on 16 vCPUs (AMD EPYC).", "HSE06+SOC single point with band energies, 2 runs (8 atoms, 48 k-points): 46 s (bands at 1 k-point) and 67 s (bands at 5 k-points) on 16 vCPUs (AMD EPYC).", "Together these used 48 vCPU-minutes."]}}